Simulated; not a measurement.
{"formula": "BiScCr2O6", "space_group": "R3", "property": "orbital make-up of the electronic states", "method": {"name": "r²SCAN+U (U = 1 eV on Cr), with Löwdin's projections of the states", "program": "our DFT code", "known_error": "In our tests on eleven compounds of Cr to Ni, VASP's U, which acts on other orbitals than our DFT code's, gave the d states 1 to 9 points more of the valence edge, in one made the lowest empty state another band's, and moved the d states' centre up by up to 0.4 eV and the anion's p down by up to 0.6 in the five where those were compared, while another choice of orbitals often changes a share by 10 to 60% of itself."}, "notes": ["Our DFT code projects the states on free atoms' orbitals, made orthogonal by Löwdin's method, and our own script averages over energy, so counts and shares are approximate.", "A shell's centre is the mean energy of the middle 80% of its filled states, over all its element's atoms, and its marks are the means around their 10% and 90% points. Its count includes its share of the bonds, so a formally empty shell has one too.", "What a shell has below the lowest energy that is counted, as in the 2s bands of N, O and F, is left out, so its count can be short.", "Energies are from the valence-band top, and states are counted down to −12 eV, or −17 for Bi 6s. A shell may have gaps between its marks, so its centre is a mean and needn't be a level. Weight in a distant band can pull a mark far out, and the centre too.", "The U lowers the filled states of the shell that it acts on and raises the empty ones, so these figures depend on its size.", "The shares of the highest filled and the lowest empty state are means over any states that are degenerate with them. Those within 0.3 eV can differ, since a flatter band nearby can outweigh that state.", "The rest of the states lies in shells that aren't named, such as most elements' outer s, or in no orbital, as between the atoms. Most metals' empty p shells aren't projected on, so their neighbours' counts and shares take in part of that weight.", "The d shell of Sc is wide enough to take in part of the neighbours' states, so its weight in the filled states can be too high.", "These states are calculated without spin–orbit coupling, which would split Bi 6p.", "The remaining notes are on the crystal's structure and ground state.", "In our tests on oxides, the gap in r²SCAN with a U missed measured ones by 0.5 eV on average, and was about as often too wide as too narrow.", "With spin–orbit coupling a gap in r²SCAN+U is usually too narrow, so it needn't be nearer the real one than the gap without.", "r²SCAN+U can choose the wrong magnetic order, or give one to a crystal that really has none."], "structure": {"cell": {"a": 5.352, "c": 13.627}, "sites": [["Bi", "3a", 0, 0, 0], ["Sc", "3a", 0, 0, 0.4844], ["Cr", "3a", 0, 0, 0.2731], ["Cr", "3a", 0, 0, 0.7761], ["O", "9b", 0.0139, 0.6294, 0.5331], ["O", "9b", 0.0201, 0.4318, 0.0361]], "relaxed_in": "r²SCAN+U (U = 1 eV on Cr)", "starting_structure": "a calculated one from the Alexandria database"}, "values": {"filled_shells": {"Bi 6s": {"electrons_per_atom": 1.8, "centre_eV": -8.57, "lower_mark_eV": -10.4, "upper_mark_eV": -1.1}, "Bi 6p": {"electrons_per_atom": 1.2, "centre_eV": -4.69, "lower_mark_eV": -6.0, "upper_mark_eV": -1.8}, "Sc 3d": {"electrons_per_atom": 1.1, "centre_eV": -3.8, "lower_mark_eV": -5.8, "upper_mark_eV": -1.5}, "Cr 3d": {"electrons_per_atom": 4.1, "centre_eV": -2.53, "lower_mark_eV": -5.4, "upper_mark_eV": -0.4}, "O 2p": {"electrons_per_atom": 5.0, "centre_eV": -3.58, "lower_mark_eV": -5.6, "upper_mark_eV": -1.4}}, "shares_within_0.3_eV_of_the_valence_band_top_percent": {"O 2p": 48, "Cr 3d": 39, "Bi 6s": 6, "Sc 3d": 2, "Bi 6p": 2, "the rest": 3}, "shares_within_0.3_eV_of_the_conduction_band_bottom_percent": {"Cr 3d": 71, "O 2p": 11, "Sc 3d": 5, "Bi 6p": 3, "the rest": 11}, "shares_of_the_highest_filled_state_percent": {"O 2p": 57, "Cr 3d": 29, "Bi 6s": 7, "Sc 3d": 3, "Bi 6p": 2, "the rest": 3}, "shares_of_the_lowest_empty_state_percent": {"Cr 3d": 71, "O 2p": 7, "Bi 6p": 6, "Sc 3d": 4, "the rest": 11}}, "ground_state": {"method": "r²SCAN+U", "program": "our DFT code", "energy_above_hull_meV_per_atom": 71, "magnetic_order": "antiferromagnetic"}, "run_times": {"this_property": ["Our DFT code, r²SCAN+U single point with density of states (20 atoms, 6×6×6 k-mesh, 12×12×12 k-mesh for the density of states, spin-polarised): 1.9 min on 16 vCPUs (AMD EPYC)."]}}